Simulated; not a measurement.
{"formula": "CsLaCuF6", "space_group": "Imma", "property": "Bader charges", "method": {"name": "r²SCAN+U (U = 3 eV on Cu), with Bader's analysis of the density", "program": "our DFT code", "known_error": "In our tests on over 100 crystals, our DFT code's and VASP's mean charges of an element differed by 0.01 e in the median, and by about 0.3 e at most, in perchlorates, where our DFT code's match a calculation with all the electrons."}, "notes": ["A Bader charge is not an oxidation state: in a salt it's usually smaller, and in an alloy it also counts how the atoms share the space.", "Our own script averages the atoms' charges, and gives any maximum of the density on a bond between two like atoms of a non-metal or metalloid to those atoms.", "The remaining notes are on the crystal's structure and ground state.", "In our tests on five chlorides and bromides, the gap in r²SCAN with a U was up to 1.5 eV too narrow. We have tested no fluoride, whose gap may be several eV too narrow.", "r²SCAN+U can choose the wrong magnetic order, or give one to a crystal that really has none."], "values": {"mean_charges_e": {"Cs": 0.93, "La": 2.38, "Cu": 1.42, "F": -0.79}, "mean_basin_volumes_Å3": {"Cs": 35.5, "La": 18.4, "Cu": 9.8, "F": 15.4}}, "structure": {"cell": {"a": 7.883, "b": 7.873, "c": 10.184}, "sites": [["Cs", "4e", 0, 0.25, 0.6697], ["La", "4c", 0.25, 0.25, 0.25], ["Cu", "4a", 0, 0, 0], ["F", "4e", 0, 0.25, 0.1033], ["F", "4e", 0, 0.25, 0.3778], ["F", "16j", 0.1784, 0.0154, 0.8688]], "relaxed_in": "r²SCAN+U (U = 3 eV on Cu)", "starting_structure": "a calculated one from the Alexandria database"}, "ground_state": {"method": "r²SCAN+U", "program": "our DFT code", "energy_above_hull_meV_per_atom": 72, "magnetic_order": "antiferromagnetic"}, "run_times": {"this_property": ["Our DFT code, r²SCAN+U single point with Bader charges (18 atoms, 5×5×5 k-mesh, spin-polarised): 44 s on 16 vCPUs (Intel Xeon)."]}}